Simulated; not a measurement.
{"material": "amorphous SiO₂/largely crystalline HfO₂ with an oxide layer of Y, at 3.6×10¹⁴ cations/cm²", "family": "thinner and thicker dipole layers between amorphous silica and largely crystalline hafnia", "design": {"dopant": "Y", "codopant": null, "share": 50, "cations": 4}, "added_cations_1e14_per_cm2": {"Y": 3.63}, "method": "Learned potentials made this structure. NEP89 quenched the two films, and PET-MAD relaxed them, and then, with every mass set to 25 u, melted the middle of the stack at 5000 K, held it at 3200 K for 4.5 ps, cooled it to 1400 K in 9 ps and then to 100 K, and relaxed it. r²SCAN at 500 eV (PAW, Γ point, dipole correction) then relaxed it for up to 12 steps, towards 0.12 eV/Å. Atoms tagged 0 stayed where the potentials put them, and those tagged 2 moved as one body. The undoped stacks' and crystalline oxides' values were calculated beforehand in the DFT code, with the same PAW files. A threshold shift is the vacuum step of a blank, which is the same stack with a layer of HfO₂, less this stack's. The blank's layer has as many cations as this one. What HSE06 adds to the blank is taken from a blank with eight. No cell was tested for whether bonds still join the silica to the hafnia.", "check_against_measurements": "At this dose the method failed its check. With La, Al and Y, mean shifts from the blank were 0.165 V off, where predicting no shift gives 0.166, though the three came out in the measured order. From the stack with no layer, which wasn't the check's zero, they were 0.05 V off. The measured values were interpolated or scaled from other doses, and the other elements and quantities are unchecked at this one. Measured with Y alone, in other stacks: −0.14 V for 0.1 nm of its oxide, and −0.22 V for 0.7 nm (Zheng et al., IEEE Transactions on Electron Devices, 2022).", "limits": "There is no silicon channel, gate metal or fixed charge, and the layer was put at the interface by hand. The potentials have no explicit long-range electrostatics. PET-MAD's energies favour large dipoles more than r²SCAN's do, so it probably exaggerates differences between layers. The slab's free faces can set its gap. The melt's height is fixed by an assumed volume for each oxide, which the added thickness mostly repeats.", "note": "This is one small glass. Its step scatters from glass to glass by 0.6 to 1.2 V, depending on the layer, so only the mean of many is a prediction. A state's shares are as the DFT code divides it among the atoms, and another division would give other shares.", "zero_of_the_shifts": "The blank only adds HfO₂ to HfO₂, which should shift nothing, yet its vacuum step lies 0.21 ± 0.05 V from that of the stack with no layer, for an unknown cause. So the zero of these shifts is unsure by about that much, and those from the blank were mostly more negative than the measured ones. This layer's mean shift is negative from the blank and positive from the stack with no layer, so the calculation doesn't show which way it moves a threshold.", "threshold_shift_of_all_cells_V": {"mean": -0.165, "standard_error": 0.071, "cells": 128, "mean_from_the_stack_with_no_layer": 0.048}, "r2SCAN": {"vacuum_step_hafnia_less_silica_eV": -2.781, "slab_gap_eV": 3.75, "highest_filled_state_shares": {"Si": 0.03, "O": 0.96, "Hf": 0.0, "Y": 0.01}, "lowest_empty_state_shares": {"Si": 0.0, "O": 0.39, "Hf": 0.61, "Y": 0.0}, "threshold_shift_V": 1.6, "largest_force_left_eV_per_angstrom": 0.109, "dopants": {"Y": {"effective_coordination_number": 4.77, "oxygen_bond_angstrom": 2.235, "share_of_its_oxygens_on_Si": 0.65, "share_of_its_oxygens_on_Hf": 0.47}}, "Si_O_Si_bridges": 43, "oxygens_on_one_Si": 10, "O_O_bonds": 0}, "structure_from_the_learned_potentials": {"cell_angstrom": [10.5, 10.5, 27.0], "elements": "Si O O O O O O O O O Si Si O Si O O O O O Si O O Si Si Si O O Si O O O O O Si Si Si Si O O O Si O Si O O Si O Si O O O O O O O Si Si O O Si O Si Si O O Si O O O O O Si Hf Hf O Hf Hf O O O Hf O Hf O O O O O O O O O O O Hf Hf O O O O O O O O O O O Hf O O O Hf O Hf Hf O Hf O O Hf O Hf Hf O O Hf O O Hf O O Hf Hf O Hf O O O Hf O Hf O O Hf O Y Y O Y O O Y O O", "tags": "0100100000001111101000011001101000111101010101101010101100100110000111101112121222122222222111221122211212211212121112121222111221112121111212211111111111", "positions_angstrom": [[1.001, 0.464, 6.011], [0.559, 9.585, 10.144], [0.733, 9.462, 5.385], [10.414, 1.648, 5.67], [2.008, 9.885, 12.392], [9.079, 9.995, 8.348], [3.467, 5.588, 7.224], [7.79, 6.24, 5.023], [2.524, 7.428, 5.398], [0.857, 7.606, 7.336], [3.625, 1.691, 6.475], [9.263, 5.832, 5.606], [7.316, 0.929, 14.798], [2.798, 0.082, 13.591], [6.009, 2.191, 12.392], [9.896, 3.852, 10.92], [7.417, 4.638, 12.018], [1.061, 4.887, 7.573], [10.078, 8.98, 12.724], [0.24, 6.236, 7.966], [2.949, 3.075, 6.962], [9.174, 3.035, 7.703], [0.988, 7.881, 5.734], [8.338, 4.28, 10.765], [2.406, 3.734, 10.888], [4.939, 6.402, 5.075], [7.831, 2.153, 5.645], [10.349, 2.273, 11.102], [0.296, 6.293, 9.554], [4.55, 7.909, 7.155], [4.615, 1.537, 10.208], [6.599, 3.22, 7.703], [0.977, 0.293, 7.617], [2.572, 4.368, 7.836], [6.699, 5.382, 13.307], [0.004, 0.054, 8.95], [0.58, 6.233, 11.132], [7.227, 9.07, 10.203], [10.41, 6.859, 5.013], [5.274, 8.259, 11.952], [3.802, 6.824, 6.19], [7.77, 2.765, 10.177], [9.294, 2.764, 6.079], [8.08, 4.934, 9.305], [5.089, 1.95, 5.807], [5.681, 8.483, 10.45], [2.796, 4.06, 9.384], [7.906, 3.385, 8.68], [1.479, 2.465, 11.204], [3.947, 0.714, 7.708], [3.632, 1.251, 12.859], [9.305, 6.053, 7.23], [10.202, 1.445, 9.716], [6.349, 5.993, 7.185], [1.734, 5.074, 11.584], [4.576, 2.034, 11.782], [7.565, 9.588, 8.679], [6.233, 4.165, 5.248], [1.427, 7.549, 11.546], [6.339, 5.727, 5.578], [6.504, 0.295, 8.453], [4.932, 0.445, 9.004], [0.805, 9.062, 11.694], [2.498, 0.951, 5.563], [7.126, 8.416, 7.66], [6.422, 2.822, 6.116], [9.533, 4.225, 5.354], [9.708, 6.145, 11.928], [5.633, 7.154, 9.477], [3.743, 3.507, 11.774], [4.64, 9.521, 9.706], [5.906, 7.376, 7.89], [2.307, 2.953, 17.588], [8.999, 2.828, 17.868], [7.195, 1.681, 17.735], [9.089, 7.001, 21.558], [5.692, 8.131, 17.833], [2.085, 8.256, 19.974], [3.831, 9.454, 18.28], [2.088, 0.281, 20.168], [3.838, 9.668, 20.457], [5.588, 8.256, 19.976], [7.338, 5.398, 16.481], [0.341, 5.852, 21.981], [3.838, 3.045, 21.928], [9.088, 5.529, 20.172], [0.338, 8.291, 21.93], [5.586, 3.005, 19.972], [7.334, 3.044, 21.928], [7.337, 8.294, 21.933], [3.839, 0.605, 21.982], [1.808, 1.045, 17.402], [3.848, 4.096, 18.34], [7.249, 6.9, 13.585], [3.838, 4.416, 20.457], [0.338, 9.666, 20.46], [2.635, 3.862, 15.809], [4.01, 6.963, 18.059], [0.338, 3.043, 21.926], [7.337, 0.604, 21.987], [2.088, 3.006, 19.972], [7.422, 9.403, 18.32], [0.438, 3.767, 18.056], [3.839, 5.854, 21.984], [0.115, 6.808, 18.057], [9.087, 8.256, 19.976], [5.59, 0.28, 20.168], [0.499, 10.375, 16.433], [5.582, 4.25, 16.429], [5.587, 5.53, 20.169], [2.047, 5.905, 17.12], [7.337, 9.667, 20.462], [1.862, 0.54, 14.876], [2.089, 7.001, 21.556], [5.595, 2.912, 17.884], [9.051, 4.112, 16.383], [7.574, 0.127, 16.471], [9.087, 0.28, 20.173], [5.655, 9.633, 16.411], [5.588, 1.752, 21.556], [7.352, 6.856, 18.031], [9.088, 1.752, 21.557], [5.587, 7.002, 21.558], [7.336, 5.855, 21.982], [3.403, 6.532, 14.888], [3.62, 10.365, 16.457], [4.217, 1.714, 17.102], [0.338, 0.604, 21.982], [2.089, 1.753, 21.555], [9.017, 6.651, 16.058], [0.27, 9.382, 18.282], [2.025, 7.736, 17.989], [7.336, 4.417, 20.457], [9.531, 1.256, 16.776], [0.339, 4.417, 20.456], [5.099, 5.482, 13.304], [7.366, 4.178, 18.298], [0.625, 5.714, 14.54], [9.036, 8.015, 17.817], [2.091, 5.531, 20.165], [0.181, 5.423, 16.433], [3.834, 8.295, 21.927], [9.087, 3.006, 19.973], [3.987, 5.597, 16.555], [5.745, 6.825, 16.122], [7.788, 2.408, 13.407], [5.088, 7.745, 13.981], [9.603, 1.758, 12.402], [9.439, 7.223, 13.743], [3.888, 9.68, 14.449], [7.354, 4.482, 14.506], [2.69, 4.926, 13.757], [9.153, 9.279, 16.151], [2.019, 8.924, 16.396]]}, "structure_after_r2SCAN": {"cell_angstrom": [10.5, 10.5, 27.0], "elements": "Si O O O O O O O O O Si Si O Si O O O O O Si O O Si Si Si O O Si O O O O O Si Si Si Si O O O Si O Si O O Si O Si O O O O O O O Si Si O O Si O Si Si O O Si O O O O O Si Hf Hf O Hf Hf O O O Hf O Hf O O O O O O O O O O O Hf Hf O O O O O O O O O O O Hf O O O Hf O Hf Hf O Hf O O Hf O Hf Hf O O Hf O O Hf O O Hf Hf O Hf O O O Hf O Hf O O Hf O Y Y O Y O O Y O O", "tags": "0100100000001111101000011001101000111101010101101010101100100110000111101112121222122222222111221122211212211212121112121222111221112121111212211111111111", "positions_angstrom": [[1.001, 0.464, 6.011], [0.716, 9.566, 10.059], [0.733, 9.462, 5.385], [10.414, 1.648, 5.67], [2.528, 9.781, 12.11], [9.079, 9.995, 8.348], [3.467, 5.588, 7.224], [7.79, 6.24, 5.023], [2.524, 7.428, 5.398], [0.857, 7.606, 7.336], [3.625, 1.691, 6.475], [9.263, 5.832, 5.606], [7.742, 1.014, 14.817], [3.104, 0.047, 13.398], [6.204, 2.242, 12.383], [10.08, 3.859, 10.808], [7.706, 4.693, 11.972], [1.061, 4.887, 7.573], [10.574, 9.021, 12.691], [0.24, 6.236, 7.966], [2.949, 3.075, 6.962], [9.174, 3.035, 7.703], [0.988, 7.881, 5.734], [8.516, 4.252, 10.685], [2.582, 3.73, 10.868], [4.939, 6.402, 5.075], [7.831, 2.153, 5.645], [10.538, 2.285, 11.052], [0.306, 6.28, 9.563], [4.55, 7.909, 7.155], [4.746, 1.596, 10.171], [6.599, 3.22, 7.703], [0.977, 0.293, 7.617], [2.572, 4.368, 7.836], [7.184, 5.526, 13.277], [0.034, 0.029, 8.931], [0.805, 6.226, 11.092], [7.236, 9.081, 10.205], [10.41, 6.859, 5.013], [5.365, 8.227, 11.97], [3.802, 6.824, 6.19], [7.885, 2.755, 10.178], [9.294, 2.764, 6.079], [8.126, 4.93, 9.277], [5.089, 1.95, 5.807], [5.699, 8.488, 10.449], [2.898, 4.062, 9.358], [7.906, 3.385, 8.68], [1.668, 2.452, 11.161], [3.947, 0.714, 7.708], [3.809, 1.356, 12.794], [9.305, 6.053, 7.23], [10.299, 1.42, 9.716], [6.349, 5.993, 7.185], [1.946, 5.07, 11.561], [4.785, 2.099, 11.731], [7.565, 9.588, 8.679], [6.233, 4.165, 5.248], [1.741, 7.52, 11.338], [6.339, 5.727, 5.578], [6.504, 0.295, 8.453], [4.948, 0.451, 8.99], [1.192, 9.049, 11.543], [2.498, 0.951, 5.563], [7.126, 8.416, 7.66], [6.422, 2.822, 6.116], [9.533, 4.225, 5.354], [10.054, 6.156, 12.055], [5.63, 7.167, 9.479], [3.966, 3.587, 11.72], [4.653, 9.554, 9.754], [5.906, 7.376, 7.89], [3.023, 2.887, 17.384], [9.69, 2.725, 17.721], [7.879, 1.576, 17.655], [9.801, 6.88, 21.418], [6.365, 8.012, 17.696], [2.798, 8.134, 19.834], [4.586, 9.379, 18.173], [2.801, 0.159, 20.028], [4.55, 9.546, 20.317], [6.3, 8.134, 19.836], [8.003, 5.316, 16.412], [1.054, 5.73, 21.841], [4.55, 2.923, 21.788], [9.801, 5.407, 20.032], [1.05, 8.17, 21.79], [6.299, 2.883, 19.832], [8.046, 2.922, 21.788], [8.05, 8.172, 21.793], [4.552, 0.483, 21.842], [2.532, 0.978, 17.042], [4.546, 4.006, 18.198], [7.696, 7.058, 13.496], [4.551, 4.295, 20.317], [1.05, 9.544, 20.32], [3.33, 3.828, 15.634], [4.67, 6.876, 17.926], [1.051, 2.921, 21.786], [8.05, 0.482, 21.847], [2.801, 2.884, 19.832], [8.091, 9.324, 18.163], [1.133, 3.63, 17.895], [4.551, 5.732, 21.844], [0.785, 6.7, 17.936], [9.8, 8.134, 19.836], [6.302, 0.158, 20.028], [1.114, 10.265, 16.2], [6.269, 4.146, 16.306], [6.299, 5.409, 20.029], [2.712, 5.771, 17.046], [8.05, 9.545, 20.322], [1.905, 0.331, 14.472], [2.802, 6.879, 21.416], [6.297, 2.822, 17.753], [9.712, 4.0, 16.227], [8.241, 0.056, 16.348], [9.8, 0.158, 20.033], [6.298, 9.449, 16.179], [6.301, 1.63, 21.416], [8.028, 6.771, 17.962], [9.8, 1.63, 21.417], [6.3, 6.88, 21.418], [8.049, 5.733, 21.842], [3.972, 6.644, 14.895], [4.309, 10.297, 16.401], [4.909, 1.641, 16.998], [1.051, 0.482, 21.842], [2.802, 1.631, 21.415], [9.658, 6.566, 16.003], [0.945, 9.262, 18.147], [2.68, 7.632, 17.844], [8.049, 4.296, 20.317], [10.163, 1.112, 16.685], [1.052, 4.295, 20.316], [5.586, 5.517, 13.374], [8.069, 4.076, 18.181], [1.274, 5.779, 14.48], [9.716, 7.93, 17.688], [2.803, 5.409, 20.025], [0.843, 5.332, 16.317], [4.546, 8.173, 21.787], [9.8, 2.884, 19.833], [4.654, 5.517, 16.395], [6.419, 6.713, 16.04], [8.034, 2.47, 13.344], [5.599, 7.9, 14.015], [9.815, 1.813, 12.379], [9.921, 7.33, 13.773], [4.288, 9.842, 14.343], [7.958, 4.634, 14.41], [3.257, 5.106, 13.585], [9.78, 9.158, 15.948], [2.716, 8.891, 16.3]]}, "run_times": ["melt and quench of 2 cells with the learned potential PET-MAD, 64 runs (154 atoms): 2,004 to 4,438 s each on 4 vCPUs (AMD EPYC, Intel Xeon).", "r²SCAN relaxation, 128 runs (154 atoms): 98 to 738 s each on 16 vCPUs (AMD EPYC, Intel Xeon).", "HSE06 single point, 4 runs (154 atoms): 364 to 607 s each on 16 vCPUs (AMD EPYC)."]}